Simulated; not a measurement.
{"formula": "Pd3ZnAl2", "space_group": "P4/mmm", "property": "plasma frequency and Fermi velocity", "method": {"name": "r²SCAN", "program": "The DFT code and BoltzTraP2 26.3.1", "known_error": "In our tests on 28 metals, its plasma frequencies missed the measured ones by 13% in the median and were mostly too high, most of all in the magnets Fe and FeSn, at 1.7 and 2.6 times the measured."}, "notes": ["BoltzTraP2 interpolated the bands from 216 irreducible k-points. The sums over the Fermi surface are at 300 K, without spin–orbit coupling. The plasma frequency is Drude's, unscreened. All electrons are taken to have one mean free path λ, which isn't calculated. Correlations that make electrons heavier are left out."], "structure": {"cell": {"a": 3.031, "c": 9.216}, "sites": [["Pd", "1a", 0, 0, 0], ["Pd", "2g", 0, 0, 0.3276], ["Zn", "1d", 0.5, 0.5, 0.5], ["Al", "2h", 0.5, 0.5, 0.1684]], "relaxed_in": "r²SCAN", "starting_structure": "a calculated one from the Alexandria database"}, "values": {"plasma_frequency_eV": 7.46, "rms_fermi_velocity_1e5_m_per_s": 9.71, "resistivity_times_mean_free_path_1e-16_ohm_m2": 8.83, "lowest_plasma_frequency_eV": 7.36, "highest_plasma_frequency_eV": 7.66, "resistivity_times_mean_free_path_along_best_axis_1e-16_ohm_m2": 8.64, "resistivity_times_mean_free_path_along_worst_axis_1e-16_ohm_m2": 9.24}, "ground_state": {"method": "r²SCAN", "program": "dft", "energy_above_hull_meV_per_atom": 15, "magnetic_order": "none"}, "notes_on_the_results": {"notes": ["The plasma frequency is 7.36 eV in the ab plane and 7.66 along c, with a root mean square of 7.46. On their own k-mesh, these sums have 0.32 states per eV and atom at the Fermi level.", "The resistivity times λ is 8.64 × 10⁻¹⁶ Ω m² in the ab plane and 9.24 along c, with a harmonic mean of 8.83."]}, "run_times": {"this_property": ["r²SCAN single point with band energies, 3 runs (6 atoms, 486 k-points): from 8 s (bands at 98 k-points) to 22 s (bands at 320 k-points) on 4 vCPUs (AMD EPYC), summing to 45 s.", "BoltzTraP2, band interpolation and Boltzmann transport, 2 runs (6 atoms, 4 bands): 8 s (98 irreducible k-points) and 8 s (216 irreducible k-points) on 4 vCPUs (AMD EPYC).", "Together these used 4.1 vCPU-minutes."]}}